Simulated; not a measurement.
{"formula": "LaTiSbO6", "space_group": "P-31c", "property": "surface energy and band edges", "of": {"face": "(1 0 -1 0)", "termination": "half a plane of La2O4, with TiSb at 1.51 Å beneath it as cut"}, "method": {"name": "r²SCAN on a slab, with HSE06 for the band edges that are marked so", "program": "dft", "known_error": "In our tests on ten faces, ionisation energies were on average 0.4 eV off in HSE06 and 0.8 in r²SCAN, and up to 1.1 and 1.7 too low (MgO), and seven faces' affinities 0.3 and 0.4 eV off on average, and up to 0.9 and 1.2; the surface energy is untested."}, "notes": ["The band edges are the crystal's own, and leave out the face's states in the gap.", "The cut leaves half of one plane on each side, and a face that ends in a whole plane can have very different values.", "The cut breaks 7.4 La–O (2.46 Å), 3.7 Sb–O (1.98 Å) and 3.7 Ti–O (1.97 Å) bonds per nm², for the two new faces together.", "The slab is bare and stoichiometric. A learned potential (PET-OMat) chose its cut and starting positions, from which r²SCAN relaxed it, with its middle held. A reconstruction may have been missed.", "The values leave out spin–orbit coupling.", "The remaining notes are on the crystal's structure and ground state.", "In a wide-gap oxide of Ti, V, Nb, Ta, Mo or W, the gap in r²SCAN is typically 0 to 15% below the measured edge of absorption, by our tests."], "caution": "The crystal's structure or ground state is in some doubt; see the notes after the results.", "structure": {"cell": {"a": 5.226, "c": 10.372}, "sites": [["La", "2b", 0, 0, 0], ["Ti", "2c", "1/3", "2/3", 0.25], ["Sb", "2d", "2/3", "1/3", 0.25], ["O", "12i", 0.002, 0.3754, 0.1445]], "relaxed_in": "r²SCAN", "starting_structure": "a calculated one from the Alexandria database", "slab": {"atoms": 90, "thickness_A": 22.6, "surface_cell": {"a": 5.23, "b": 10.37, "gamma": 90.0}}}, "values": {"surface_energy_J_per_m2": 1.31, "ionisation_energy_eV": 6.9, "electron_affinity_eV": 3.33, "ionisation_energy_hse06_eV": 7.66, "electron_affinity_hse06_eV": 2.84, "gap_at_face_eV": 3.19, "filled_surface_states_above_valence_top_eV": 0.38, "tensile_surface_stress_averaged_over_directions_N_per_m": -0.4, "outer_atoms_move_out_from_slab_middle_A": {"O": -0.02, "La": -0.46}}, "ground_state": {"method": "r²SCAN", "program": "dft", "energy_above_hull_meV_per_atom": 8, "magnetic_order": "none"}, "notes_on_the_results": {"notes": ["The remaining notes are on the crystal's structure and ground state.", "The crystal lies 8 meV per atom above another structure of this formula, one built by analogy with a form of LaTiTaO₆, in space group Pna2_1."]}, "run_times": {"this_property": ["The learned potential PET-OMat, first guess at the structure, which DFT may not use (18 atoms): 9 s on 4 vCPUs (AMD EPYC).", "The learned potential PET-OMat, screening and relaxations of candidate slabs, 4 runs (at most 128 atoms): from 76 s (1 face) to 7.6 min (13 faces) on 16 vCPUs, summing to 18 min.", "r²SCAN relaxation in a fixed cell, 6 runs (8 k-points, cell with vacuum): from 21 s (36 atoms, 5 steps) to 74 s (90 atoms, 7 steps) on 16 vCPUs (AMD EPYC), summing to 5.2 min.", "r²SCAN single point, 13 runs: from 10 s (54 atoms, 3 k-points, cell with vacuum) to 10 min (180 atoms, 30 k-points, cell with vacuum) on 16 vCPUs (AMD EPYC), summing to 17 min.", "r²SCAN single point, 3 runs: from 13 s (18 atoms, 64 k-points) to 28 s (36 atoms, 24 k-points) on 4 vCPUs (AMD EPYC), summing to 54 s.", "r²SCAN single point with band energies, 3 runs (bands at 22 k-points, cell with vacuum): from 64 s (72 atoms, 12 k-points) to 2.3 min (90 atoms, 8 k-points) on 16 vCPUs (AMD EPYC), summing to 4.9 min.", "r²SCAN single point with band energies (18 atoms, 32 k-points, bands at 1 k-point): 7 s on 4 vCPUs (AMD EPYC).", "HSE06 single point with band energies (18 atoms, 32 k-points, bands at 1 k-point): 30 s on 16 vCPUs (AMD EPYC).", "HSE06 single point, 3 runs (cell with vacuum): from 54 s (36 atoms, 6 k-points) to 2.1 min (54 atoms, 6 k-points) on 16 vCPUs (AMD EPYC), summing to 4.1 min.", "Together these used 13 vCPU-hours.", "These runs were for 4 cuts of its faces together."]}}